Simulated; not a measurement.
{"material": "amorphous Ge₃₁Sb₁₆Se₅₃", "nominal_atomic_percent": {"Ge": 31.0, "Sb": 16.0, "Se": 53.0}, "how_its_cells_were_made": "A learned potential (a NEP) cooled 6 melts of about 100 atoms (starting temperature 1200 K) at 0.7 K/ps, under 0.3 GPa, and another, PET-MAD, annealed them. VASP, in r²SCAN+rVV10 without spin, then relaxed each glass's atoms and volume at 0 K. The melts were cooled under a load, which was chosen to bring six trial glasses near their measured densities. So fast a quench leaves more disorder than a real glass has, and the composition may really crystallise or unmix.", "cell": "Number 3 of 6. One cell's values scatter about the glass's.", "atoms_in_the_cell": {"Ge": 31, "Sb": 16, "Se": 53}, "structure": {"method": "A learned potential's quench, last relaxed in r²SCAN+rVV10 by our DFT code.", "cubic_cell_side_angstrom": 14.108, "positions_angstrom": {"Ge": [[6.62, 2.98, 0.65], [12.13, 1.93, 5.92], [1.83, 2.76, 6.94], [1.13, 0.78, 8.26], [2.84, 8.52, 9.28], [5.82, 3.53, 6.37], [13.67, 7.55, 8.69], [13.96, 4.69, 13.49], [6.54, 12.46, 11.8], [6.65, 4.84, 9.59], [7.75, 11.82, 2.08], [3.41, 4.98, 0.41], [11.91, 6.92, 5.82], [10.58, 2.94, 12.91], [0.68, 9.45, 6.0], [3.48, 13.69, 5.68], [2.88, 12.97, 10.74], [9.47, 11.54, 9.98], [9.51, 9.74, 4.75], [11.16, 9.25, 13.47], [13.53, 0.67, 11.41], [3.08, 4.71, 8.11], [2.79, 6.14, 10.25], [11.01, 13.25, 1.44], [8.4, 3.57, 11.18], [1.61, 2.11, 1.18], [10.08, 6.71, 2.77], [4.98, 12.04, 13.73], [9.16, 3.07, 7.54], [8.66, 2.83, 3.82], [10.4, 7.04, 12.4]], "Sb": [[3.16, 8.48, 12.69], [8.48, 13.7, 13.13], [6.98, 7.56, 0.41], [0.23, 8.99, 12.11], [12.75, 9.24, 2.92], [2.4, 6.38, 3.34], [5.66, 7.77, 6.67], [8.29, 5.2, 1.41], [6.07, 11.9, 8.16], [0.04, 14.09, 3.92], [8.85, 12.43, 7.54], [1.22, 12.44, 0.27], [12.7, 0.08, 7.92], [10.95, 7.9, 8.58], [4.84, 9.74, 4.29], [11.36, 2.01, 1.45]], "Se": [[8.42, 1.5, 1.86], [5.82, 13.17, 1.58], [12.48, 6.58, 3.32], [8.45, 11.15, 14.04], [9.2, 7.22, 4.94], [10.37, 13.19, 11.45], [12.18, 9.45, 5.87], [13.11, 12.23, 2.33], [11.34, 3.82, 7.31], [2.37, 12.79, 3.8], [3.66, 9.29, 7.18], [1.75, 1.33, 10.52], [8.64, 1.78, 9.43], [7.21, 9.8, 3.27], [8.43, 1.54, 5.82], [4.76, 7.37, 3.09], [7.85, 5.06, 7.45], [7.44, 10.51, 10.75], [5.35, 13.75, 10.1], [4.17, 5.57, 6.05], [6.8, 2.15, 12.45], [3.55, 1.95, 5.42], [3.8, 10.16, 0.51], [3.54, 4.0, 2.55], [1.19, 9.2, 3.49], [4.9, 3.18, 8.81], [0.1, 11.6, 12.23], [12.79, 3.06, 11.77], [13.72, 3.56, 1.67], [13.33, 12.67, 5.94], [5.71, 7.03, 9.44], [5.71, 12.9, 5.66], [2.23, 3.4, 13.15], [9.55, 12.72, 3.36], [8.02, 7.1, 12.19], [2.48, 12.95, 7.71], [7.09, 4.58, 3.75], [13.18, 8.24, 0.41], [0.68, 9.64, 9.26], [3.97, 10.08, 10.78], [14.05, 0.57, 13.88], [8.39, 9.91, 7.01], [1.83, 6.72, 0.77], [11.26, 9.97, 10.16], [10.77, 5.94, 10.3], [10.9, 3.58, 3.54], [3.39, 13.76, 13.17], [0.54, 6.93, 6.57], [0.12, 3.21, 5.4], [10.9, 5.19, 13.95], [9.74, 8.7, 1.42], [5.37, 5.59, 13.36], [0.29, 5.98, 10.3]]}}, "density": {"method": "The volume that VASP's r²SCAN+rVV10 gave after the learned potential's quench.", "known_error": "It was about 4% under the measured density in 32 chalcogenide glasses and films.", "g_per_cm3": 4.96}, "thermal_conductivity": {"method": "Calculated by the harmonic theory of Allen and Feldman, in r²SCAN+rVV10 without spin, by our plane-wave PAW DFT code. That relaxed the cell's atoms again at its volume, to 0.003 eV/Å, and found its force constants by perturbation theory, at 300 eV and Γ. They were interpolated to 4×4×4 wavevectors, with the long-ranged forces of the Born charges. A mode's diffusivity sums its couplings to the others by the heat flux, and we gave that sum's delta function a Gaussian's standard deviation of 0.38 meV, which is four spacings of the lower half of the modes. The modes have Bose–Einstein statistics, and the structure is frozen at every temperature. Anharmonicity, the long free paths of sound waves, any electrons' heat and a film's interfaces are left out.", "known_error": "It usually reads low, and it failed its check on changes. For about 35 chalcogenide glasses and films at room temperature, it gave a median of about 0.75 of the measured value, and 0.6 to 1.15 for eight in ten. Most bulk selenides read about 0.7, as did Ge₂Sb₂Te₅, the best-measured film, while one laboratory's films and two Te-rich glasses mostly read high. It followed the changes among bulk Ge–Ga–Se glasses, but among like tellurides it did worse than assuming none. Other temperatures are unchecked, and many such glasses soften or crystallise below 600 K.", "at_300_k_w_per_m_k": 0.188, "along_x_y_and_z_at_300_k_w_per_m_k": [0.202, 0.157, 0.205], "by_temperature_w_per_m_k": {"100 K": 0.169, "150 K": 0.18, "200 K": 0.184, "250 K": 0.187, "300 K": 0.188, "400 K": 0.189, "500 K": 0.19, "600 K": 0.19}}, "dielectric_response": {"method": "Perturbation theory in r²SCAN+rVV10 by our DFT code, on one shifted k-point, with the ions' part from the harmonic modes at Γ. One soft mode can dominate that part in a cell.", "known_error": "These weren't checked against measurements, and defect levels in a quenched cell's gap can inflate them. In 99 chalcogenide cells the electronic constant was a median 6% above that of a method in VASP, and the static one 9%. In this cell, the program warned that the k-points may be too few for this response.", "electronic_dielectric_constant": 11.7, "static_dielectric_constant": 30.3, "mean_born_charges_e": {"Ge": 2.28, "Sb": 2.42, "Se": -2.06}}, "run_times": ["r²SCAN+rVV10 relaxation, perturbation theory with a field and Allen–Feldman sums in our DFT code (100 atoms): 1,075 s on 16 vCPUs (AMD EPYC)."]}